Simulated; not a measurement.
{"formula": "Sm2Mn3Sb4S12", "space_group": "P-1", "property": "relaxed structure and ground state", "method": {"name": "PBE0", "program": "our DFT code", "in_general": "The crystal is relaxed with density functional theory in our DFT code, a plane-wave PAW code, using PBE0, a hybrid functional with a quarter of exact exchange, with spin. DFT starts from a learned potential's guess (PET-MAD or PET-OMat) where that lies near the starting structure, and from the starting structure too where the guess goes far. A few collinear magnetic orders are tried wherever a moment survives, and the relaxation keeps the starting symmetry unless such an order lowers it. All this is at 0 K, for perfectly ordered crystals, without zero-point energy, spin–orbit coupling, a Hubbard U or long-range dispersion forces. Here r²SCAN relaxes each crystal first and searches its magnetic orders. PBE0 then relaxes it again on a coarser k-mesh, and its energy is corrected to the usual mesh by the change that r²SCAN shows between the two. In HSE06, where we tested it, that leaves an error of about 2 meV per atom in an insulator, and up to 20 in a metal. Where both functionals give a crystal no moments and a gap of over 0.15 eV, and r²SCAN shows that the coarser mesh displaces its structure, that is corrected in the same way.", "caveats": ["Sm's empty 4f level may really lie below the conduction band, and narrow the gap.", "Holding 4f in the core can leave false steps in formation energy against La and Lu, which keep it in the valence. We haven't measured them in PBE0. A frozen 4f shell overstates the lanthanides' contraction. In our r²SCAN tests against measured cells, insulators' volumes were typically 2% too large with Pr or Nd and 1 to 2% too small with Dy to Tm, against 0.5% too large with Y, La or Lu.", "Our PAW files hold the 4f electrons of Sm in the core, as those of a trivalent ion, so its 4f moments and levels are left out unless a method treats that shell by name."]}, "notes": ["Sm is calculated as trivalent, with its 4f electrons held in the core, so their moment and levels are left out. Its PAW file is pslibrary's, regenerated by Quantum ESPRESSO 7.5's atomic code with an added f projector that was set by agreement with VASP."], "structure": {"cell": {"a": 3.892, "b": 10.228, "c": 12.154, "alpha": 93.67, "beta": 98.14, "gamma": 100.87}, "sites": [["Sm", "2i", 0.1219, 0.3478, 0.8626], ["Mn", "1a", 0, 0, 0], ["Mn", "2i", 0.2274, 0.9959, 0.3821], ["Sb", "2i", 0.2567, 0.7342, 0.822], ["Sb", "2i", 0.4709, 0.6642, 0.4447], ["S", "2i", 0.0988, 0.4719, 0.6539], ["S", "2i", 0.141, 0.0892, 0.1957], ["S", "2i", 0.1826, 0.8598, 0.5419], ["S", "2i", 0.2638, 0.4428, 0.1009], ["S", "2i", 0.4089, 0.8164, 0.0239], ["S", "2i", 0.4927, 0.1997, 0.7146]], "relaxed_in": "PBE0", "starting_structure": "a measured one from the Crystallography Open Database", "before_relaxation": {"space_group": "C2/m", "cell": {"a": 19.878, "b": 3.903, "c": 14.875, "beta": 126.63}, "sites": [["Sm", "4i", 0.24, 0, 0.1333], ["Mn", "2a", 0, 0, 0], ["Mn", "4i", 0.1987, 0, 0.3779], ["Sb", "4i", 0.1056, 0, 0.551], ["Sb", "4i", 0.4627, 0, 0.1893], ["S", "4i", 0.0561, 0, 0.1966], ["S", "4i", 0.1702, 0, 0.8946], ["S", "4i", 0.2549, 0, 0.7081], ["S", "4i", 0.348, 0, 0.5503], ["S", "4i", 0.3959, 0, 0.9754], ["S", "4i", 0.4107, 0, 0.346]]}}, "values": {"volume_Å3_per_atom": 22.3, "density_g_per_cm3": 4.74, "band_gap_eV": 2.45, "least_direct_gap_eV": 2.77, "magnetic_order_without_4f_moments": "antiferromagnetic", "net_spin_moment_without_4f_moments_μB_per_formula_unit": 0.0, "largest_atomic_spin_moment_without_4f_moments_μB": 4.36}, "measured": ["The calculation began from the structure of COD 4316011 (Zhao et al., Inorganic Chemistry, 2010, doi:10.1021/ic9025206)."], "notes_on_the_results": {"notes": ["Relaxed Sm₂Mn₃Sb₄S₁₂: space group P-1, 21 atoms in the primitive cell, 22.30 Å³ per atom, 4.74 g/cm³", "The crystal began in space group C2/m with 21 atoms in the primitive cell, and lost some of that symmetry.", "Neighbours: Sm has 8 S at 2.85 to 2.97 Å. Mn1 has 6 S (2 at 2.44, 2 at 2.68 and 2 at 2.74 Å) [MnS₆ octahedron, uneven bonds, angles 84 to 96°]. Mn2 has 6 S (5 at 2.47 to 2.73 and 1 at 3.14 Å) [MnS₆ octahedron, uneven bonds, angles 82 to 100°]. Sb1 has 6 S at 2.49 to 3.17 Å [1 more S at 3.71 Å]. Sb2 has 5 S (4 at 2.46 to 2.75 and 1 at 3.12 Å) [1 more S at 3.61 Å]. S1 has 3 Sb (1 at 2.48, 1 at 2.72 and 1 at 3.17 Å) and 1 Sm at 2.91 Å. S2 has 2 Mn at 2.44 and 2.52 Å and 2 Sb at 2.59 and 2.72 Å. S3 has 3 Mn (1 at 2.47, 1 at 2.50 and 1 at 2.59 Å) and 2 Sb at 2.75 and 3.12 Å. S4 has 2 Sb at 2.76 and 2.94 Å and 3 Sm (1 at 2.85, 1 at 2.88 and 1 at 2.94 Å). S5 has 1 Sb at 2.49 Å, 2 Mn at 2.68 and 2.74 Å and 2 Sm at 2.96 and 2.97 Å. S6 has 1 Sb at 2.46 Å, 2 Mn at 2.73 and 3.14 Å and 2 Sm at 2.92 and 2.97 Å. The shortest Mn–Mn distance is 3.30 Å, Sb–Sb 3.73 Å, Mn–Sb 3.74 Å, Sm–Sm 3.89 Å and Sm–Sb 3.96 Å.", "Formation energy: −1.026 eV per atom, from rhombohedral Sm (space group R-3m), antiferromagnetic δ-Mn (space group Im-3m, not its usual form), rhombohedral Sb (space group R-3m) and orthorhombic S₈ (space group Fddd).", "Holding 4f in the core can leave false steps in formation energy against La and Lu, which keep it in the valence. We haven't measured them in PBE0. A frozen 4f shell overstates the lanthanides' contraction. In our r²SCAN tests against measured cells, insulators' volumes were typically 2% too large with Pr or Nd and 1 to 2% too small with Dy to Tm, against 0.5% too large with Y, La or Lu. Sm's empty 4f level may really lie below the conduction band, and narrow the gap.", "Magnetism: antiferromagnetic, with no net moment. Spins are opposed in all of the Mn2–Mn2 pairs at 3.30 Å and in none at 3.58 Å. The spins form alternating (102) layers, 3.0 Å apart. The moments within atomic spheres, whose radii are about 0.4 of each atom's shortest bond and so grow with it, are Mn1 ±4.35, Mn2 ±4.36 μB. Sm's 4f moment is left out, since its 4f electrons are held in the core. r²SCAN searched the magnetic orders from 11 collinear starts, and its best with opposed spins was then relaxed in PBE0, as were parallel spins. In PBE0 it lies 30 meV per Mn below them. In r²SCAN itself, the best order with opposed spins lies 37 meV per Mn below parallel spins.", "r²SCAN had relaxed the crystal to 22.11 Å³ per atom.", "Band gap (PBE0): 2.45 eV, indirect. The least direct gap is 2.77 eV. That is in the zone of the magnetic cell, which is twice as large as the crystal's primitive cell and folds its bands. On this structure r²SCAN's gap is 1.31 eV, and its least direct gap is 1.54 eV."]}, "run_times": {"this_calculation": ["The learned potential PET-OMat, first guess at the structure, which DFT may not use (21 atoms): 16 s on 4 vCPUs (AMD EPYC).", "Our DFT code, r²SCAN single point, 2 runs (21 atoms, spin-polarised): 12 s (12 k-points) and 43 s (24 k-points) on 4 vCPUs (AMD EPYC).", "Our DFT code, r²SCAN single point, 19 runs (spin-polarised): from 7 s (21 atoms, 40 k-points, light settings) to 1.9 min (42 atoms, 48 k-points) on 16 vCPUs, summing to 8.2 min.", "Our DFT code, r²SCAN relaxation, 2 runs (spin-polarised): 26 s (21 atoms, 48 k-points, 7 steps) and 60 s (42 atoms, 12 k-points, 10 steps) on 16 vCPUs (Intel Xeon).", "Our DFT code, PBE0 single point, 2 runs (42 atoms, 6 k-points, spin-polarised): 8.0 to 28 min each on 32 vCPUs (AMD EPYC).", "Our DFT code, PBE0 single point, 2 runs (21 atoms, 12 k-points, spin-polarised): 6.5 to 8.5 min each on 16 vCPUs (AMD EPYC).", "Our DFT code, PBEsol+U single point, 2 runs (spin-polarised): 16 s (21 atoms, 12 k-points) and 26 s (42 atoms, 4 k-points) on 4 vCPUs (AMD EPYC).", "Our DFT code, PBE0 relaxation (42 atoms, 6 k-points, spin-polarised, 13 steps): 2.3 h on 32 vCPUs (AMD EPYC).", "Our DFT code, PBE0 relaxation (21 atoms, 12 k-points, spin-polarised, 7 steps): 16 min on 16 vCPUs (AMD EPYC).", "Our DFT code, r²SCAN single point with band energies, 3 runs (42 atoms, 48 k-points, spin-polarised): from 94 s (bands at 30 k-points) to 2.6 min (bands at 80 k-points) on 16 vCPUs (AMD EPYC), summing to 6.2 min.", "Our DFT code, PBE0 single point with band energies (42 atoms, 6 k-points, bands at 2 k-points, spin-polarised): 12 min on 32 vCPUs (AMD EPYC).", "Together these used 110 vCPU-hours."]}}